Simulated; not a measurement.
{"formula": "Cu4Au4Ge", "space_group": "I4/mmm", "property": "plasma frequency and Fermi velocity", "method": {"name": "r²SCAN", "program": "The DFT code and BoltzTraP2 26.3.1", "known_error": "In our tests on 28 metals, its plasma frequencies missed the measured ones by 13% in the median and were mostly too high, most of all in the magnets Fe and FeSn, at 1.7 and 2.6 times the measured."}, "notes": ["BoltzTraP2 interpolated the bands from 2418 irreducible k-points. The sums over the Fermi surface are at 300 K, without spin–orbit coupling. The plasma frequency is Drude's, unscreened. All electrons are taken to have one mean free path λ, which isn't calculated. Correlations that make electrons heavier are left out."], "values": {"plasma_frequency_eV": 6.64, "rms_fermi_velocity_1e5_m_per_s": 9.6, "resistivity_times_mean_free_path_1e-16_ohm_m2": 11.1, "lowest_plasma_frequency_eV": 6.11, "highest_plasma_frequency_eV": 7.58, "resistivity_times_mean_free_path_along_best_axis_1e-16_ohm_m2": 8.73, "resistivity_times_mean_free_path_along_worst_axis_1e-16_ohm_m2": 12.9}, "structure": {"cell": {"a": 8.514, "c": 3.72}, "sites": [["Cu", "8i", 0.3519, 0, 0], ["Au", "8h", 0.3326, 0.3326, 0], ["Ge", "2a", 0, 0, 0]], "relaxed_in": "r²SCAN", "starting_structure": "a calculated one from the Alexandria database"}, "ground_state": {"method": "r²SCAN", "program": "dft", "energy_above_hull_meV_per_atom": 110, "magnetic_order": "none"}, "notes_on_the_results": {"notes": ["The plasma frequency is 6.11 eV in the ab plane and 7.58 along c, with a root mean square of 6.64. On their own k-mesh, these sums have 0.27 states per eV and atom at the Fermi level.", "The resistivity times λ is 12.9 × 10⁻¹⁶ Ω m² in the ab plane and 8.73 along c, with a harmonic mean of 11.1."]}, "run_times": {"this_property": ["r²SCAN single point with band energies (9 atoms, 375 k-points, bands at 78 k-points): 25 s on 4 vCPUs (Intel Xeon).", "r²SCAN single point with band energies, 10 runs (9 atoms, 375 k-points): from 11 s to 41 s (both of those: bands at 320 k-points) on 16 vCPUs, summing to 3.4 min.", "BoltzTraP2, band interpolation and Boltzmann transport, 5 runs (9 atoms, 5 bands): from 11 s (159 irreducible k-points) to 46 s (2,418 irreducible k-points) on 4 vCPUs (Intel Xeon), summing to 99 s.", "Together these used 63 vCPU-minutes."]}}